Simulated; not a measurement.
{"material": "amorphous SiO₂/largely crystalline HfO₂ with an oxide layer of 50% Ta and 50% V", "family": "dipole layers between amorphous silica and largely crystalline hafnia", "design": {"dopant": "Ta", "codopant": "V", "share": 50}, "added_cations_1e14_per_cm2": {"Ta": 3.63, "V": 3.63}, "method": "Learned potentials made this structure. NEP89 quenched the two films, and PET-MAD relaxed them, and then, with every mass set to 25 u, melted the middle of the stack at 5000 K, held it at 3200 K for 4.5 ps, cooled it to 1400 K in 9 ps and then to 100 K, and relaxed it. r²SCAN at 500 eV (PAW, Γ point, dipole correction) then relaxed it for up to 12 steps, towards 0.12 eV/Å. Atoms tagged 0 stayed where the potentials put them, and those tagged 2 moved as one body. The undoped stacks' and crystalline oxides' values were calculated beforehand in the DFT code, with the same PAW files. A threshold shift is the vacuum step of a blank, which is the same stack with a layer of HfO₂, less this stack's.", "check_against_measurements": "This method missed its check: for six elements, differences between mean shifts were 0.32 V off, where 0.25 was allowed and predicting no change gives 0.44. That supports a large change's direction, and not its size. The other quantities are unchecked. No measured shift was compared for V.", "limits": "There is no silicon channel, gate metal or fixed charge, and the layer was put at the interface by hand. The potentials have no explicit long-range electrostatics. PET-MAD's energies favour large dipoles more than r²SCAN's do, so it probably exaggerates differences between layers. The slab's free faces can set its gap. The melt's height is fixed by an assumed volume for each oxide, which the added thickness mostly repeats.", "note": "This is one small glass. Its step scatters from glass to glass by 0.6 to 1.2 V, depending on the layer, so only the mean of many is a prediction. A state's shares are as the DFT code divides it among the atoms, and another division would give other shares.", "zero_of_the_shifts": "The blank only adds HfO₂ to HfO₂, which should shift nothing, yet its vacuum step lies 0.26 ± 0.05 V from that of the stack with no layer, for an unknown cause. So the zero of these shifts is unsure by about that much, and those from the blank were mostly more negative than the measured ones.", "threshold_shift_of_all_cells_V": {"mean": -0.324, "standard_error": 0.056, "cells": 124, "mean_from_the_stack_with_no_layer": -0.07}, "r2SCAN": {"vacuum_step_hafnia_less_silica_eV": -1.483, "slab_gap_eV": 2.901, "highest_filled_state_shares": {"Si": 0.0, "O": 0.95, "Hf": 0.04, "Ta": 0.0, "V": 0.0}, "lowest_empty_state_shares": {"Si": 0.0, "O": 0.25, "Hf": 0.04, "Ta": 0.02, "V": 0.69}, "threshold_shift_V": 0.242, "largest_force_left_eV_per_angstrom": 0.32, "dopants": {"Ta": {"effective_coordination_number": 5.55, "oxygen_bond_angstrom": 1.983, "share_of_its_oxygens_on_Si": 0.3, "share_of_its_oxygens_on_Hf": 0.61}, "V": {"effective_coordination_number": 3.61, "oxygen_bond_angstrom": 1.713, "share_of_its_oxygens_on_Si": 0.18, "share_of_its_oxygens_on_Hf": 0.47}}, "Si_O_Si_bridges": 43, "oxygens_on_one_Si": 10, "O_O_bonds": 0}, "structure_from_the_learned_potentials": {"cell_angstrom": [10.5, 10.5, 30.0], "elements": "Si Si O O O O Si Si O Si Si Si O O Si O O O O O Si Si Si O Si Si O O Si Si O Si O O O O O Si Si O O O O O O O O O O O Si O Si O O O Si O O O Si O O O O O O O O Si Si O O O O O Hf Hf Hf O O O Hf O O O O O Hf O Hf O Hf O O O O Hf O O Hf O Hf Hf Hf O O Hf Hf O Hf O O O O O Hf O O O O O Hf Hf Hf O Hf O Hf O O O O O O Hf O O O O O Hf O Hf Ta O O Ta O O O O O Ta O O O Ta O O O V O O O V V O O V O O", "tags": "1110111010001000001010101001111100010000111001100100101001011110011001011121111112121222212121211222122211121122221211122121211222111122222211211111111111111111111111111111", "positions_angstrom": [[3.553, 0.302, 12.465], [8.181, 1.022, 9.354], [1.813, 5.653, 9.644], [2.651, 1.291, 7.374], [8.72, 8.343, 17.872], [9.996, 9.528, 12.462], [5.995, 7.871, 11.327], [8.625, 1.405, 6.264], [6.299, 8.927, 12.518], [2.862, 2.906, 7.304], [1.826, 6.92, 8.657], [10.411, 3.842, 6.214], [3.154, 10.42, 14.015], [6.499, 3.457, 7.537], [7.624, 4.631, 7.582], [4.256, 3.054, 6.383], [7.015, 5.874, 6.758], [8.949, 10.359, 5.842], [7.888, 0.629, 12.416], [7.37, 8.236, 5.716], [9.432, 0.436, 11.877], [3.783, 0.12, 7.411], [2.59, 4.336, 10.134], [3.461, 9.398, 6.38], [6.468, 10.494, 12.923], [7.291, 8.768, 8.922], [8.755, 1.414, 7.907], [9.976, 4.938, 16.138], [9.092, 5.036, 13.096], [7.638, 3.984, 10.496], [1.29, 2.652, 16.803], [4.7, 4.263, 15.114], [2.096, 7.242, 5.511], [6.136, 8.044, 8.032], [7.091, 1.838, 5.778], [3.277, 4.582, 15.845], [9.135, 4.276, 7.127], [0.604, 6.722, 5.998], [6.324, 7.329, 6.568], [3.176, 3.6, 8.762], [2.736, 1.56, 11.922], [10.484, 1.631, 12.228], [7.776, 2.418, 10.064], [7.843, 4.937, 9.145], [9.776, 2.42, 5.632], [7.297, 7.986, 10.334], [1.931, 8.228, 9.626], [1.421, 3.504, 6.797], [3.222, 7.095, 7.834], [8.713, 4.47, 11.626], [3.409, 7.758, 6.356], [8.639, 8.682, 7.963], [5.13, 4.963, 11.994], [4.869, 7.239, 5.847], [4.657, 8.083, 10.428], [10.0, 7.893, 5.733], [8.78, 8.806, 6.314], [3.009, 9.624, 11.503], [7.026, 10.352, 9.17], [6.205, 4.008, 11.252], [1.418, 2.418, 12.248], [7.266, 10.099, 16.934], [1.498, 3.522, 11.049], [5.224, 0.85, 7.187], [3.758, 9.966, 8.872], [1.68, 2.777, 13.83], [3.795, 4.817, 11.098], [0.204, 5.249, 5.378], [0.657, 6.54, 7.615], [3.335, 8.964, 10.072], [5.748, 2.313, 6.665], [9.344, 0.349, 10.262], [6.297, 0.788, 19.054], [1.002, 2.36, 20.947], [7.899, 2.473, 24.617], [6.288, 0.305, 14.503], [9.988, 6.585, 17.441], [5.01, 4.211, 20.349], [5.027, 7.462, 20.38], [9.655, 2.575, 15.383], [6.292, 2.432, 20.958], [2.649, 5.977, 24.611], [10.268, 7.746, 20.486], [10.34, 2.475, 24.56], [3.381, 8.41, 19.557], [7.901, 5.971, 24.612], [2.642, 9.476, 24.614], [10.294, 7.728, 22.603], [9.045, 7.724, 24.19], [8.048, 4.539, 14.271], [6.458, 9.472, 23.09], [3.823, 3.517, 18.523], [9.046, 0.722, 24.192], [9.048, 2.7, 20.454], [7.572, 4.219, 22.8], [6.313, 7.719, 18.791], [9.509, 6.061, 19.469], [3.792, 0.724, 24.19], [5.044, 0.722, 22.605], [7.574, 0.72, 22.804], [2.381, 2.392, 19.341], [5.045, 7.722, 22.603], [3.792, 7.725, 24.187], [3.795, 4.224, 24.192], [10.09, 0.751, 20.479], [5.973, 9.424, 20.817], [4.527, 6.506, 17.301], [1.209, 5.977, 23.084], [7.415, 9.522, 19.048], [6.128, 5.918, 21.035], [6.459, 5.971, 23.089], [7.573, 7.724, 22.802], [5.044, 4.223, 22.607], [10.296, 0.724, 22.604], [0.997, 9.573, 20.85], [10.341, 5.976, 24.557], [3.012, 5.27, 17.844], [3.873, 5.827, 19.786], [3.751, 2.537, 20.823], [2.322, 7.728, 22.796], [2.324, 0.727, 22.798], [4.97, 2.65, 15.053], [6.458, 2.47, 23.09], [7.491, 2.501, 19.108], [1.206, 9.477, 23.085], [6.025, 4.842, 15.974], [4.959, 0.844, 20.538], [10.337, 9.477, 24.559], [1.209, 2.476, 23.087], [2.647, 2.476, 24.616], [8.875, 9.328, 20.501], [8.841, 0.748, 18.801], [1.202, 8.444, 14.324], [1.413, 6.22, 17.29], [5.083, 9.472, 24.557], [9.046, 4.221, 24.187], [5.089, 2.472, 24.564], [5.091, 5.976, 24.563], [7.894, 9.473, 24.622], [2.323, 4.226, 22.8], [0.892, 6.064, 21.067], [10.38, 4.376, 20.391], [10.295, 4.222, 22.602], [10.087, 1.632, 17.253], [9.844, 8.226, 13.853], [3.708, 7.992, 15.01], [2.356, 9.475, 16.928], [8.05, 4.126, 16.158], [9.684, 7.652, 15.729], [0.634, 8.203, 18.736], [7.928, 5.736, 17.2], [5.126, 0.66, 12.26], [5.836, 6.422, 11.987], [0.71, 3.642, 15.215], [8.355, 9.22, 14.49], [4.742, 0.675, 16.771], [0.05, 4.599, 13.597], [2.108, 9.474, 18.794], [1.325, 4.152, 19.089], [6.431, 4.132, 18.984], [9.172, 6.69, 13.02], [5.823, 1.353, 15.84], [0.88, 0.838, 18.791], [4.759, 4.684, 13.545], [9.883, 10.367, 16.327], [8.572, 9.26, 16.281], [6.213, 6.62, 17.152], [6.504, 7.704, 16.041], [7.086, 2.409, 16.692], [2.629, 9.116, 15.119], [3.316, 0.486, 19.368], [9.018, 3.282, 17.858]]}, "structure_after_r2SCAN": {"cell_angstrom": [10.5, 10.5, 30.0], "elements": "Si Si O O O O Si Si O Si Si Si O O Si O O O O O Si Si Si O Si Si O O Si Si O Si O O O O O Si Si O O O O O O O O O O O Si O Si O O O Si O O O Si O O O O O O O O Si Si O O O O O Hf Hf Hf O O O Hf O O O O O Hf O Hf O Hf O O O O Hf O O Hf O Hf Hf Hf O O Hf Hf O Hf O O O O O Hf O O O O O Hf Hf Hf O Hf O Hf O O O O O O Hf O O O O O Hf O Hf Ta O O Ta O O O O O Ta O O O Ta O O O V O O O V V O O V O O", "tags": "1110111010001000001010101001111100010000111001100100101001011110011001011121111112121222212121211222122211121122221211122121211222111122222211211111111111111111111111111111", "positions_angstrom": [[3.582, 0.351, 12.371], [8.178, 1.02, 9.332], [1.81, 5.663, 9.644], [2.651, 1.291, 7.374], [8.786, 8.31, 17.535], [10.067, 9.564, 12.286], [5.963, 7.842, 11.256], [8.625, 1.405, 6.264], [6.22, 8.975, 12.369], [2.862, 2.906, 7.304], [1.826, 6.92, 8.657], [10.411, 3.842, 6.214], [3.226, 10.433, 13.917], [6.499, 3.457, 7.537], [7.624, 4.631, 7.582], [4.256, 3.054, 6.383], [7.015, 5.874, 6.758], [8.949, 10.359, 5.842], [7.914, 0.632, 12.283], [7.37, 8.236, 5.716], [9.48, 0.492, 11.794], [3.783, 0.12, 7.411], [2.6, 4.352, 10.113], [3.461, 9.398, 6.38], [6.471, 10.523, 12.732], [7.291, 8.768, 8.922], [8.755, 1.414, 7.907], [9.835, 4.912, 15.924], [9.215, 5.043, 12.934], [7.708, 3.957, 10.461], [1.31, 2.641, 16.677], [4.686, 4.09, 14.92], [2.096, 7.242, 5.511], [6.136, 8.044, 8.032], [7.091, 1.838, 5.778], [3.209, 4.412, 15.552], [9.135, 4.276, 7.127], [0.604, 6.722, 5.998], [6.324, 7.329, 6.568], [3.176, 3.6, 8.762], [2.696, 1.579, 11.892], [10.482, 1.693, 12.223], [7.727, 2.396, 10.026], [7.843, 4.937, 9.145], [9.776, 2.42, 5.632], [7.299, 7.951, 10.308], [1.913, 8.232, 9.618], [1.421, 3.504, 6.797], [3.222, 7.095, 7.834], [8.894, 4.33, 11.514], [3.409, 7.758, 6.356], [8.639, 8.682, 7.963], [5.165, 4.962, 11.9], [4.869, 7.239, 5.847], [4.627, 8.002, 10.35], [10.0, 7.893, 5.733], [8.78, 8.806, 6.314], [3.07, 9.634, 11.456], [7.026, 10.352, 9.17], [6.302, 4.046, 11.238], [1.42, 2.479, 12.261], [7.265, 10.001, 16.588], [1.522, 3.572, 11.056], [5.224, 0.85, 7.187], [3.758, 9.966, 8.872], [1.703, 2.919, 13.803], [3.863, 4.846, 10.974], [0.204, 5.249, 5.378], [0.657, 6.54, 7.615], [3.336, 8.939, 10.037], [5.748, 2.313, 6.665], [9.407, 0.413, 10.186], [6.281, 0.692, 18.687], [0.986, 2.25, 20.486], [7.879, 2.357, 24.195], [6.336, 0.245, 14.321], [9.955, 6.521, 17.1], [4.991, 4.11, 19.948], [5.055, 7.371, 19.989], [9.712, 2.726, 15.208], [6.248, 2.331, 20.567], [2.63, 5.862, 24.188], [10.254, 7.615, 20.078], [10.321, 2.36, 24.138], [3.413, 8.355, 19.232], [7.881, 5.856, 24.19], [2.623, 9.361, 24.192], [10.275, 7.612, 22.181], [9.026, 7.609, 23.768], [8.079, 4.581, 14.033], [6.439, 9.357, 22.667], [3.81, 3.482, 18.093], [9.027, 0.606, 23.77], [9.008, 2.519, 20.201], [7.552, 4.104, 22.378], [6.318, 7.652, 18.393], [9.454, 5.969, 19.089], [3.773, 0.608, 23.768], [5.025, 0.607, 22.183], [7.554, 0.604, 22.382], [2.323, 2.3, 18.858], [5.026, 7.606, 22.181], [3.773, 7.61, 23.765], [3.776, 4.109, 23.769], [10.055, 0.655, 20.066], [5.982, 9.322, 20.428], [4.457, 6.425, 16.98], [1.19, 5.862, 22.662], [7.41, 9.434, 18.676], [6.141, 5.81, 20.614], [6.439, 5.856, 22.666], [7.553, 7.608, 22.38], [5.025, 4.107, 22.185], [10.277, 0.608, 22.182], [1.004, 9.416, 20.392], [10.322, 5.861, 24.135], [2.966, 5.206, 17.597], [3.834, 5.755, 19.476], [3.728, 2.44, 20.344], [2.303, 7.612, 22.373], [2.304, 0.611, 22.376], [5.003, 2.495, 14.947], [6.438, 2.354, 22.668], [7.488, 2.4, 18.795], [1.187, 9.361, 22.662], [5.979, 4.734, 15.747], [4.914, 0.744, 20.122], [10.317, 9.361, 24.137], [1.19, 2.36, 22.664], [2.628, 2.361, 24.193], [8.89, 9.237, 20.112], [8.81, 0.677, 18.413], [1.309, 8.328, 13.976], [1.35, 5.749, 16.528], [5.064, 9.357, 24.135], [9.026, 4.105, 23.765], [5.07, 2.357, 24.141], [5.072, 5.861, 24.141], [7.875, 9.357, 24.2], [2.304, 4.11, 22.378], [0.826, 5.938, 20.664], [10.316, 4.244, 19.965], [10.276, 4.106, 22.179], [10.047, 1.647, 16.873], [9.94, 8.162, 13.543], [3.802, 7.926, 14.712], [2.336, 9.308, 16.611], [8.057, 4.056, 15.884], [9.78, 7.627, 15.415], [0.778, 7.844, 18.329], [7.875, 5.722, 16.901], [5.142, 0.757, 12.128], [5.824, 6.435, 11.994], [0.964, 3.986, 15.222], [8.365, 9.079, 14.179], [4.76, 0.463, 16.55], [0.174, 4.81, 13.579], [2.086, 9.365, 18.487], [1.388, 4.168, 18.804], [6.407, 4.014, 18.596], [9.223, 6.682, 12.656], [5.879, 1.184, 15.701], [0.848, 0.682, 18.389], [4.741, 4.531, 13.382], [9.871, 10.364, 15.912], [8.617, 9.217, 15.924], [6.163, 6.529, 16.773], [6.437, 7.602, 15.654], [7.222, 2.282, 16.463], [2.688, 9.015, 14.84], [3.277, 0.393, 18.95], [9.093, 3.296, 17.737]]}, "run_times": ["melt and quench of 2 cells with the learned potential PET-MAD, 64 runs (172 atoms): 1,992 to 7,139 s each on 4 vCPUs (AMD EPYC, Intel Xeon).", "r²SCAN relaxation, 128 runs (172 atoms): 123 to 1,000 s each on 16 vCPUs (AMD EPYC, Intel Xeon).", "HSE06 single point, 4 runs (172 atoms): 624 to 1,039 s each on 16 vCPUs (AMD EPYC, Intel Xeon)."]}